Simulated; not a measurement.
{"conductor": "Cu (fcc)", "boundary": "Σ5 (310)[001] symmetric tilt boundary", "disorientation_deg": 36.9, "guest": "B", "series": ["The resistance that guests add to the Σ5 (310)[001] symmetric tilt boundary of Cu (fcc)", "The resistance that B adds to conductors' grain boundaries"], "method": "Landauer transmission at zero bias between two semi-infinite perfect crystals, from plane-wave PAW DFT in our DFT code, in r²SCAN, PBEsol and LAK (the meta-GGA of Lebeda, Aschebrock and Kümmel), all on one structure. The junction's potential comes from a slab of 85 atoms, with about 15 Å or more of each crystal, k-points that span 38 Å or more, a Gaussian smearing of 0.1 eV and no search for lower electronic states. Each crystal's potential comes from a bulk run of its own. The plane waves fade out smoothly around 450 eV in r²SCAN, 360 eV in PBEsol and 570 eV in LAK. The conductance per area, G, is averaged over the electrons' energies at 300 K, with the atoms at rest, and is summed over 1,948 inequivalent k-points in r²SCAN, which the program refined. With G₁ and G₂ the perfect crystals' ballistic conductances, the specific resistance is 1/G − (1/G₁ + 1/G₂)/2, a formula that takes the arriving electrons' directions to be randomised. 1 fΩ m² is 10⁻¹⁵ Ω m². Those sizes and methods are of the cell with 4.95 guests per nm². The clean boundary has the same cutoffs, in its own repeat.", "structure_found_by": "The clean boundary is flat, ordered and at 0 K. 1,189 trials on interatomic potentials, ranked by the learned potential PET-MAD, proposed its forms. r²SCAN relaxed the best in a periodic bicrystal, whose boundaries are about 12 Å apart, and this is the lowest that ended soundly, or the simplest that ties with it. It was then set between two perfect crystals at r²SCAN's lattice, which were held at the offset of that bicrystal's grains, and r²SCAN relaxed the 17 Å between them again, in a slab with about 7 Å or more of each. At 1.24 guests per nm², a learned potential proposed the guest's sites, r²SCAN relaxed 6 of them, and the lowest sound one was taken. Each denser cell starts from that site in a smaller repeat, with no new search, so it needn't be the lowest form at its coverage, and whether it would form wasn't calculated. Every cell was relaxed as a bicrystal with guests at one of its two boundaries, whose grains could part and slide, and then between perfect crystals as the clean one was. The guests are an ordered array, and not a random one. The dilute guest had no moment over 0.1 μB, so no cell has spin.", "tests": "On 15 ordered grain boundaries in 11 conductors, 25 Å of each crystal in the slab changed the resistance by at most 0.5%. Relaxing a region about 10 Å thicker around each of those boundaries changed its resistance by at most 2%. As a second code, SIESTA with TBtrans repeated 200 of our smaller ordered boundaries in PBEsol, on the same structures and by the same formula. Of those, 95 had a guest, and 183 were drawn at random. It gave no result on 2 more. Our DFT code's whole resistance differed from SIESTA's by a median 1.3%, and by at most 20%. In seven null tests, in which the guest was the host's own atom in a shaken supercell, the resistance came within 1.5% of the clean boundary's, and our margin for a real change is twice that. Without the refined run, what the guests add in the main method moved by a median 0.2% of the clean boundary's resistance, and by at most 3%, in 51 cells of 19 cases. A null test at copper's coherent twin was then 3.6% off, so without that run the margin is 7% at a boundary that reflects under a tenth.", "lab_check": "We found no usable measurement of what a known amount of an impurity adds to a boundary's resistance. On elemental metals' clean boundaries this method missed its lab check, as in earlier studies, since real polycrystals resisted up to several times as much.", "the_dilute_site": {"about": "In r²SCAN, PBEsol and RPBE, on r²SCAN's structures, scaled to each method's lattice, at a fixed length and at 0 K. A negative energy favours the boundary over the guest's lowest site in the bulk. In 20 tests, twice the area moved such an energy by about 0.04 eV on average (3 to 6% of the mean size), and by 0.2 eV at most. The lab check above isn't of these energies.", "sort": "an added atom", "distance_from_the_boundary's_plane_A": 0.0, "segregation_energy_eV": {"r²SCAN": -1.65, "PBEsol": -1.72, "RPBE": -1.3}}, "by_coverage": [{"guests_per_nm2": 1.24, "guests'_spacing_along_their_rows_and_between_those_A": [9.1, 8.8], "doubts": ["Some of these results are doubtful; see the notes after them."], "results": {"r²SCAN": {"specific_resistance_fOhm_m2": 0.172, "conductance_per_fOhm_m2": 0.9563, "perfect_crystal's_ballistic_conductance_per_fOhm_m2": 1.15, "percent_of_channels_reflected": 16.5, "program's_estimate_of_the_k_sum's_error_in_the_conductance_percent": 0.5}, "PBEsol": {"specific_resistance_fOhm_m2": 0.169, "conductance_per_fOhm_m2": 0.961, "perfect_crystal's_ballistic_conductance_per_fOhm_m2": 1.15, "percent_of_channels_reflected": 16.3, "program's_estimate_of_the_k_sum's_error_in_the_conductance_percent": 0.6}, "LAK": {"specific_resistance_fOhm_m2": 0.18, "conductance_per_fOhm_m2": 0.9474, "perfect_crystal's_ballistic_conductance_per_fOhm_m2": 1.14, "percent_of_channels_reflected": 17.0, "program's_estimate_of_the_k_sum's_error_in_the_conductance_percent": 0.6}}, "clean_boundary's_specific_resistance_fOhm_m2": {"r²SCAN": 0.153, "PBEsol": 0.151, "LAK": 0.157}, "added_resistance_fOhm_m2": {"r²SCAN": 0.02, "PBEsol": 0.018, "LAK": 0.023}, "added_as_percent_of_the_clean": {"r²SCAN": 13, "PBEsol": 12, "LAK": 15}, "agreement": "All 3 methods with a value have it raise the resistance, by 12% to 15%.", "in_r²SCAN": {"guest's_neighbours_within_1.25_times_its_shortest_bonds_A": {"Cu": [2.1, 2.1, 2.17, 2.18, 2.18, 2.18, 2.18, 2.34, 2.34]}, "widening_over_the_clean_boundary_A": 0.06, "grains'_slide_from_the_start_A": 0.0, "largest_change_in_a_distance_under_3.5_A_from_the_start_A": 0.03, "guest's_Bader_charge_e": -0.36}, "notes_on_the_results": {"doubts": ["In r²SCAN and PBEsol and LAK this cell or the clean one lacks the second, refined self-consistent run, so their difference is less sure."]}}, {"guests_per_nm2": 2.47, "guests'_spacing_along_their_rows_and_between_those_A": [6.7, 6.1], "doubts": ["Some of these results are doubtful; see the notes after them."], "results": {"r²SCAN": {"specific_resistance_fOhm_m2": 0.229, "conductance_per_fOhm_m2": 0.907, "perfect_crystal's_ballistic_conductance_per_fOhm_m2": 1.14, "percent_of_channels_reflected": 20.8, "program's_estimate_of_the_k_sum's_error_in_the_conductance_percent": 0.6}, "PBEsol": {"specific_resistance_fOhm_m2": 0.224, "conductance_per_fOhm_m2": 0.9126, "perfect_crystal's_ballistic_conductance_per_fOhm_m2": 1.15, "percent_of_channels_reflected": 20.4, "program's_estimate_of_the_k_sum's_error_in_the_conductance_percent": 0.5}, "LAK": {"specific_resistance_fOhm_m2": 0.239, "conductance_per_fOhm_m2": 0.8967, "perfect_crystal's_ballistic_conductance_per_fOhm_m2": 1.14, "percent_of_channels_reflected": 21.4, "program's_estimate_of_the_k_sum's_error_in_the_conductance_percent": 0.7}}, "clean_boundary's_specific_resistance_fOhm_m2": {"r²SCAN": 0.153, "PBEsol": 0.151, "LAK": 0.157}, "added_resistance_fOhm_m2": {"r²SCAN": 0.076, "PBEsol": 0.073, "LAK": 0.082}, "added_as_percent_of_the_clean": {"r²SCAN": 50, "PBEsol": 48, "LAK": 52}, "agreement": "All 3 methods with a value have it raise the resistance, by 48% to 52%.", "in_r²SCAN": {"guest's_neighbours_within_1.25_times_its_shortest_bonds_A": {"Cu": [2.1, 2.1, 2.16, 2.16, 2.16, 2.16, 2.21, 2.36, 2.36]}, "widening_over_the_clean_boundary_A": 0.09, "grains'_slide_from_the_start_A": 0.0, "largest_change_in_a_distance_under_3.5_A_from_the_start_A": 0.26, "guest's_Bader_charge_e": -0.36}, "notes_on_the_results": {"doubts": ["In r²SCAN and PBEsol and LAK this cell or the clean one lacks the second, refined self-consistent run, so their difference is less sure."]}}, {"guests_per_nm2": 4.95, "guests'_spacing_along_their_rows_and_between_those_A": [3.6, 5.6], "doubts": ["Some of these results are doubtful; see the notes after them."], "results": {"r²SCAN": {"specific_resistance_fOhm_m2": 0.378, "conductance_per_fOhm_m2": 0.7986, "perfect_crystal's_ballistic_conductance_per_fOhm_m2": 1.14, "percent_of_channels_reflected": 30.2, "program's_estimate_of_the_k_sum's_error_in_the_conductance_percent": 0.3}, "PBEsol": {"specific_resistance_fOhm_m2": 0.375, "conductance_per_fOhm_m2": 0.8021, "perfect_crystal's_ballistic_conductance_per_fOhm_m2": 1.15, "percent_of_channels_reflected": 30.1, "program's_estimate_of_the_k_sum's_error_in_the_conductance_percent": 0.3}, "LAK": {"specific_resistance_fOhm_m2": 0.393, "conductance_per_fOhm_m2": 0.7877, "perfect_crystal's_ballistic_conductance_per_fOhm_m2": 1.14, "percent_of_channels_reflected": 31.0, "program's_estimate_of_the_k_sum's_error_in_the_conductance_percent": 0.3}}, "clean_boundary's_specific_resistance_fOhm_m2": {"r²SCAN": 0.153, "PBEsol": 0.151, "LAK": 0.157}, "added_resistance_fOhm_m2": {"r²SCAN": 0.225, "PBEsol": 0.224, "LAK": 0.236}, "added_as_percent_of_the_clean": {"r²SCAN": 148, "PBEsol": 148, "LAK": 151}, "agreement": "All 3 methods with a value have it raise the resistance, by 148% to 151%.", "in_r²SCAN": {"guest's_neighbours_within_1.25_times_its_shortest_bonds_A": {"Cu": [2.08, 2.08, 2.13, 2.21, 2.21, 2.21, 2.21, 2.45, 2.45]}, "widening_over_the_clean_boundary_A": 0.26, "grains'_slide_from_the_start_A": 0.0, "largest_change_in_a_distance_under_3.5_A_from_the_start_A": 0.12, "guest's_Bader_charge_e": -0.35}, "notes_on_the_results": {"doubts": ["In r²SCAN and PBEsol and LAK this cell or the clean one lacks the second, refined self-consistent run, so their difference is less sure."]}}], "the_boundary": {"about": "In r²SCAN, for the clean boundary in the periodic bicrystal. A bond joins atoms within 3.05 Å. An atom is disturbed if its neighbours lie, as a root mean square, over a tenth of the shortest bond from their places in either grain.", "lattice_constants_A": [3.576, 3.576, 3.576], "energy_J_m2": 0.972, "excess_volume_A3_per_A2": 0.33, "repeat's_area_A2": 20.2, "the_boundary's_plane_is": "a mirror", "disturbed_atoms_per_nm2": 29.7, "net_bonds_missing_per_nm2": 14.8, "shortest_distances_A": {"bicrystal": {"Cu–Cu": 2.29}, "bulk": {"Cu–Cu": 2.53}}}, "structure_at_4.95_guests_per_nm2": {"guest's_place_among_the_atoms_between_counted_from_0": 15, "repeat_in_the_plane_A": [[3.5757, 0.0, 0.0], [0.0, 5.6536, 0.0]], "lower_crystal": {"fills_the_heights_below_A": 2.983, "vectors_A": [[-3.5757, 0.0, 0.0], [0.0, -5.6536, 0.0], [1.7878, -1.6961, 0.5654]], "atoms_A": [["Cu", 2.683, 4.808, 6.093]]}, "atoms_between_A": [["Cu", 0.895, 1.985, 3.262], ["Cu", 2.683, 0.288, 3.826], ["Cu", 0.895, 4.239, 4.395], ["Cu", 2.683, 2.544, 4.967], ["Cu", 0.895, 0.853, 5.521], ["Cu", 2.683, 4.812, 6.077], ["Cu", 0.895, 3.11, 6.66], ["Cu", 2.683, 1.411, 7.235], ["Cu", 0.895, 5.377, 7.777], ["Cu", 2.683, 3.686, 8.331], ["Cu", 0.895, 1.945, 8.929], ["Cu", 2.683, 0.276, 9.516], ["Cu", 0.895, 4.285, 10.032], ["Cu", 2.683, 2.499, 10.522], ["Cu", 2.683, 4.716, 11.701], ["B", 0.895, 3.038, 11.701], ["Cu", 0.895, 0.907, 11.702], ["Cu", 2.683, 2.499, 12.88], ["Cu", 0.895, 4.286, 13.37], ["Cu", 2.683, 0.276, 13.886], ["Cu", 0.895, 1.945, 14.473], ["Cu", 2.683, 3.687, 15.071], ["Cu", 0.895, 5.378, 15.625], ["Cu", 2.683, 1.412, 16.167], ["Cu", 0.895, 3.111, 16.741], ["Cu", 2.683, 4.813, 17.324], ["Cu", 0.895, 0.854, 17.881], ["Cu", 2.683, 2.545, 18.434], ["Cu", 0.895, 4.24, 19.006], ["Cu", 2.683, 0.289, 19.576], ["Cu", 0.895, 1.986, 20.139]], "upper_crystal": {"fills_the_heights_above_A": 20.419, "vectors_A": [[3.5757, 0.0, 0.0], [0.0, 5.6536, 0.0], [-1.7878, 1.6961, 0.5654]], "atoms_A": [["Cu", 2.683, 4.81, 17.309]]}}, "run_times": ["r²SCAN relaxation between two leads, in our DFT code (54 atoms): 11 s on one H200.", "r²SCAN relaxation of a bicrystal and its third vector, in our DFT code, 2 runs (81 to 161 atoms): 70 to 111 s each on 32 vCPUs (AMD EPYC).", "r²SCAN relaxation of a bicrystal and its third vector, in our DFT code, 2 runs (80 to 160 atoms): 12 s each on one H200.", "r²SCAN relaxation between two leads, in our DFT code, 3 runs (55 to 217 atoms): 41 to 1,288 s each on 32 vCPUs (AMD EPYC, Intel Xeon).", "r²SCAN transmission in our DFT code, 2 runs (84 to 337 atoms): 52 to 482 s each on one H100.", "PBEsol transmission in our DFT code (337 atoms): 519 s on one H100.", "LAK transmission in our DFT code (337 atoms): 540 s on one H100.", "PBEsol transmission in our DFT code, 3 runs (84 to 169 atoms): 1,316 to 2,426 s each on 32 vCPUs (AMD EPYC, Intel Xeon).", "LAK transmission in our DFT code, 3 runs (84 to 169 atoms): 1,767 to 3,727 s each on 32 vCPUs (AMD EPYC, Intel Xeon).", "r²SCAN transmission in our DFT code, 2 runs (85 to 169 atoms): 1,359 to 2,173 s each on 32 vCPUs (AMD EPYC, Intel Xeon).", "r²SCAN relaxation of a bicrystal and its third vector, in our DFT code, 2 runs (40 to 41 atoms): 17 to 60 s each on 16 vCPUs (AMD EPYC)."]}